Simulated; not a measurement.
{"formula": "La2RhIr", "space_group": "P2_1/m", "property": "orbital make-up of the electronic states", "method": {"name": "r²SCAN, with Löwdin's projections of the states", "program": "our DFT code", "known_error": "In our tests on 61 crystals, our DFT code and VASP agreed within 0.05 eV on a centre and 1 point on a share nine times in ten, but another choice of orbitals often changes a share by 10 to 60% of itself, and typically moves a centre by 0.1 eV, or by 0.3 for an early metal's d and 0.7 for a metal's p."}, "notes": ["Our DFT code projects the states on free atoms' orbitals, made orthogonal by Löwdin's method, and our own script averages over energy, so counts and shares are approximate.", "A shell's centre is the mean energy of the middle 80% of its filled states, over all its element's atoms, and its marks are the means around their 10% and 90% points. Its count includes its share of the bonds, so a formally empty shell has one too.", "Energies are from the Fermi level, and states are counted down to −12 eV, or −17 for La 5d. A shell may have gaps between its marks, so its centre is a mean and needn't be a level. Weight in a distant band can pull a mark far out, and the centre too.", "Densities of states are of both spins, and are converged to about 5%, except beside narrow peaks and in dips. Those at the Fermi level are averaged over about 0.1 eV, so beside a steep edge they take in its tail.", "The rest of the states lies in shells that aren't named, such as most elements' outer s, or in no orbital, as between the atoms. Most metals' empty p shells aren't projected on, so their neighbours' counts and shares take in part of that weight.", "The d shell of La is wide enough to take in part of the neighbours' states, so its weight in the filled states and at the Fermi level can be too high.", "The f shell of La is empty in the free atom, so its count is mixed in from other states, and its weight in the filled states and at the Fermi level depends much on the projection.", "These states are calculated without spin–orbit coupling, which would split Ir 5d."], "structure": {"cell": {"a": 6.025, "b": 4.179, "c": 8.011, "beta": 109.69}, "sites": [["La", "2e", 0.2206, 0.25, 0.4265], ["La", "2e", 0.2204, 0.25, 0.934], ["Rh", "2e", 0.6794, 0.25, 0.2937], ["Ir", "2e", 0.6661, 0.25, 0.7913]], "relaxed_in": "r²SCAN", "starting_structure": "a calculated one from the Alexandria database"}, "values": {"filled_shells": {"La 5d": {"electrons_per_atom": 2.1, "centre_eV": -2.23, "lower_mark_eV": -4.2, "upper_mark_eV": -0.6}, "La 4f": {"electrons_per_atom": 0.2, "centre_eV": -1.62, "lower_mark_eV": -3.0, "upper_mark_eV": -0.5}, "Rh 4d": {"electrons_per_atom": 8.4, "centre_eV": -1.94, "lower_mark_eV": -3.2, "upper_mark_eV": -0.9}, "Ir 5d": {"electrons_per_atom": 8.1, "centre_eV": -2.15, "lower_mark_eV": -3.2, "upper_mark_eV": -0.9}}, "states_at_the_fermi_level_per_eV_per_atom": 0.32, "mean_states_per_eV_per_atom_in_ranges_from_the_fermi_level": {"−1.5 to 0 eV": 1.32, "−0.3 to 0 eV": 0.36, "0 to 0.3 eV": 0.3, "0 to 1.5 eV": 0.62}, "shares_at_the_fermi_level_percent": {"La 5d": 42, "Ir 5d": 17, "Rh 4d": 11, "La 4f": 4, "the rest": 26}, "states_at_the_fermi_level_per_eV_per_atom_of_its_element": {"La 5d": 0.26, "La 4f": 0.028, "Rh 4d": 0.14, "Ir 5d": 0.21}}, "ground_state": {"method": "r²SCAN", "program": "our DFT code", "energy_above_hull_meV_per_atom": 41, "magnetic_order": "none"}, "notes_on_the_results": {"notes": ["Within 1.5 eV of the Fermi level the density of states, per eV and atom and averaged over about 0.1 eV, is highest (2.19) at −1.05 eV. Within 1.5 eV of the Fermi level it is lowest (0.28) at +0.05 eV."]}, "run_times": {"this_property": ["Our DFT code, r²SCAN single point with density of states (8 atoms, 270 k-points, 1,728-point k-mesh for the density of states): 28 s on 16 vCPUs (AMD EPYC)."]}}